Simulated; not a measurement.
{"reaction": "[SbF₂(OH)₂]⁻ + HF ⇌ [SbF₃(OH)]⁻ + H₂O", "what": "Exchange of hydroxide, oxide or water for HF, to give Sb(III) with 3 × fluoride, at a net charge of −1", "ligand": {"name": "fluoride", "as_a_neutral_molecule": "HF", "SMILES_without_its_movable_protons,_and_with_its_donors_numbered": "[F-:1]"}, "about": "An equilibrium in water at 25 °C and infinite dilution, of the sort that decides what wet etches, cleans and polishes dissolve and keep in solution. A complex here has one central atom, and is given in its lowest form found, with whatever number of bound waters that has. Ions and ligands are crossed to fill series, so many of these species would really precipitate, polymerise or react further, or form too slowly to be seen, and none of that is considered.", "series": ["Exchange of hydroxide, oxide or water for HF, to give M(III) with 3 × fluoride, at a net charge of −1", "Exchange of hydroxide, oxide or water for L, with a charge of 0, to give Sb(III) with 3 × L, at a net charge of −1", "Exchange of hydroxide, oxide or water for HF, to give Sb(III) with n × fluoride, at a net charge of −1", "Exchange of hydroxide, oxide or water for HF, to give Sb(III) with 3 × fluoride, at a net charge of q"], "method": {"solvent": "There are two models of the water, both inside a continuum. The fuller one gives each solute 12 explicit outer waters, beyond any that are bound to its centre. The other has no outer waters. The continuum has no hydrogen bonds, and hydrates small or highly charged ions too weakly, so without outer waters a reaction that neutralises charge is often too favourable by many powers of ten.", "structures": "The learned potential OrbMol-v2, with a cheap continuum and corrections from DFT, searched the number of bound waters, the donors, the protons' places, the shape and the conformation. The lowest forms were then relaxed in B3LYP-D4 by PySCF, in C-PCM water with SMD's radii, with def2-SVP on H to F, def2-TZVP on heavier atoms (less the main groups' f functions), and diffuse functions on N, chalcogens and halogens. They were ranked by their free energy in ωB97M-V, the main method, less 8 kJ/mol for each bound water, which is our estimate of its gain from outer waters. The lowest was given outer waters, as were any close second and any likely form with one or two more bound waters, which may last only among outer ones. The lowest of those was then taken, by that method and the potential's vibrations, or by DFT's own where those were in doubt. It's used in every method. The model with no outer waters uses the form from which that cluster was begun, which needn't be its own lowest. Except under its clusters, a species is described below as it is with no outer waters.", "outer_waters": "The learned potential searched about 250 arrangements of the outer waters on that form, and B3LYP-D4 relaxed the whole of the likeliest cluster in which the solute keeps its protons and ligands. Its vibrations are from one-sided differences of DFT's forces, less the potential's estimate of their anharmonic error. A solute X has the chemical potential of X(H₂O)₁₂, less that of (H₂O)₁₂ at a twelfth of the liquid's concentration. One minimum so stands for the liquid's many arrangements. Bound waters may come off as it relaxes, which leaves more than 12 outer ones, and those further ones are subtracted at water's own chemical potential. The solute's conformation isn't searched again among the waters, so it may keep an inner hydrogen bond that they would really open. A free ligand, or an ion with only water's ligands, usually has the mean of two or three independent searches. Any CCSD(T) value with outer waters is ωB97M-V's, plus what CCSD(T) changes in the reaction without them, in which each proton is for this counted as H₃O⁺ less H₂O. There is none if a species has another form among the waters.", "free_energies": "All methods share the terms for nuclear motion: a rigid rotor with B3LYP-D4's unscaled harmonic vibrations, from differences of its forces, with Grimme's free-rotor entropy for modes under about 100 cm⁻¹. Small imaginary wavenumbers, which waters' nearly free turns often give, count as real. The terms include the spin's multiplicity and the symmetry number, which for a complex and its clusters is that of its donors on the nearest ideal polyhedron, halved if it's chiral and its ligand isn't. A linear complex has the whole molecule's, if that is larger. Other forms, conformers and orbital degeneracy aren't counted. Solutes are at 1 mol/L, and water is the pure liquid.", "energies": "Final energies are single points by PySCF, in the def2-TZVPD basis with density fitting, in SMD's continuum of water at 25 °C, with SMD18's radii for Br and I and at least 2 Å for each metal. Elements past Kr have def2's scalar-relativistic core potentials, and there is no other relativity, no spin–orbit coupling and no counterpoise correction. The second continuum is C-PCM, with 1.2 times the van der Waals radii (1.32 Å for H, and at least 2.4 Å for metals) and no surface tensions. The values in a vacuum are on the same structures. There most ions with two or more negative charges don't bind their last electrons, which only the basis holds in. CCSD(T) is a composite estimate of its basis limit in a vacuum, with ωB97M-V's solvation energy added: Hartree–Fock in quadruple zeta, MP2's correlation extrapolated from triple and quadruple zeta (both by PySCF), and Psi4's DLPNO-CCSD(T) less its local MP2 in triple zeta, with its normal cut-offs, but for a tight one on pairs and looser ones on triples. The bases are jun-cc-pV(n+d)Z for H, B to F and Al to Cl, cc-pwCVnZ for the d block, and aug-cc-pwCVnZ less its highest diffuse shell for the heavier p block, with core potentials from Cu on. The d block's outer cores and the heavier p block's d shells are correlated, and other cores are frozen. On 14 small reactions of ours, the local approximation was 0.014 eV (0.6% of their mean size) from canonical CCSD(T) on average, and at most 0.04 eV (3%), and bound every complex a little too weakly.", "water": "With outer waters, a water molecule's chemical potential is the step from (H₂O)₁₂ to (H₂O)₁₃, by the means of about 16 searches of each. Without them, it's that of one molecule in the continuum, at 55.34 mol/L.", "properties": "Charges, spins and Wiberg's bond orders are of ωB97M-V's orbitals in SMD, in intrinsic atomic orbitals that are built on the free atoms' Hartree–Fock orbitals. The frontier levels are that calculation's too, where the lowest empty one is often a diffuse state, and the dipole is about the centre of mass.", "tests": "Of 464 species that were searched again with twice the starts, 13 came out over 14 kJ/mol lower with outer waters, which is 2.5 powers of ten in a constant, and 13 as much higher. The largest fall was 25 kJ/mol. Of 925 searches of outer waters on ions that had several, 1 ended over 25 kJ/mol above their middle one, or the lower of two. Such a stray is left out, but wouldn't be noticed in a complex with a ligand, which nearly always has only one. In 189 reactions with no outer waters, ωB97M-V/def2-QZVPPD was 2.9 kJ/mol from the main method on average (4.2% of their free energies' mean size). In 189 reactions with no outer waters, ωB97M-V by Psi4 was 0.9 kJ/mol from the main method on average (1.3% of their free energies' mean size).", "runs": "The runs below include those on rival forms, whose warnings needn't apply to the forms that are used."}, "results": [{"model": "with 12 outer waters", "equation": "[SbF₂(OH)₂]⁻ + HF ⇌ [SbF₃(OH)]⁻ + H₂O", "known_error": "We found too few measured constants of this sort to check it. As a rough guide, this is the check of our binding constants. Against 553 binding constants that were measured, or follow from measured constants, ωB97M-V's values with 12 outer waters were 2.5 powers of ten off on average (50% of their mean size), with a mean error of +1.8.", "scatter": "Independent searches of one solute's outer waters scatter by about 6 kJ/mol, which here is a standard deviation of about 1.5 in the value.", "log₁₀ K of exchange": {"ωB97M-V": 2.6, "PBE0-D3(BJ)": 1.7, "r²SCAN-D4": 0.6, "CCSD(T)": 1.9}, "agreement": "The 4 methods agree in sign, and span 2.0, or 77% of ωB97M-V's value. They share the structures and the model of the water, whose errors aren't in that spread."}, {"model": "with no outer waters", "equation": "[SbF₂(OH)₂]⁻ + HF ⇌ [SbF₃(OH)]⁻ + H₂O", "known_error": "We found too few measured constants of this sort to check it. As a rough guide, this is the check of our binding constants. Against 553 binding constants that were measured, or follow from measured constants, ωB97M-V's values with no outer waters were 9.3 powers of ten off on average (185% of their mean size), with a mean error of +9.3.", "log₁₀ K of exchange": {"ωB97M-V": 7.4, "PBE0-D3(BJ)": 7.1, "r²SCAN-D4": 7.6, "LC-ωPBE-D3(BJ)": 7.6, "CCSD(T)": 6.7}, "agreement": "The 5 methods agree in sign, and span 0.9, or 12% of ωB97M-V's value. They share the structures and the model of the water, whose errors aren't in that spread.", "in_another_continuum": {"ωB97M-V in C-PCM": 7.1}}], "free_energy's_parts_kJ_per_mol": {"ωB97M-V energy in a vacuum": -45.0, "ωB97M-V SMD solvation": -6.3, "B3LYP-D4 nuclear motion, with spin and symmetry": 9.1, "total with no outer waters": -42.2, "ωB97M-V change to the model with outer waters": 27.7, "total with 12 outer waters": -14.6}, "species": [{"species": "[SbF₂(OH)₂]⁻", "spin": "singlet", "coordination_number": 4, "shape": "seesaw", "opposite_each_other": ["F and F"], "bonds_to_the_centre": [{"donor": "F", "B3LYP-D4_lengths_Å": [2.123, 2.124], "ωB97M-V_bond_orders": [0.39, 0.39]}, {"donor": "OH", "B3LYP-D4_lengths_Å": [2.032, 2.033], "ωB97M-V_bond_orders": [0.66, 0.66]}], "ωB97M-V_charges_e": {"Sb": 1.64, "F, on average": -0.74, "OH, on average": -0.57}, "most_positive_proton": {"on": "O", "ωB97M-V_charge_e": 0.385, "B3LYP-D4_bond_length_Å": 0.972}, "ωB97M-V_levels_eV": {"highest filled": -9.405, "lowest empty": 1.109}, "ωB97M-V_dipole_D": 4.32, "ωB97M-V_SMD_solvation_energy_kJ_per_mol": -272.0, "CCSD_T1_diagnostic": 0.0165, "B3LYP-D4_zero_point_energy_kJ_per_mol": 74.2, "symmetry_number": 2, "searched": {"relaxations by the learned potential": 264, "constitutions ranked by DFT": 10, "forms that DFT began to relax": 8}, "its_clusters_with_outer_waters": [{"hydrogen_bonds_given_to_the_outer_waters": 2, "hydrogen_bonds_taken_from_them": 6, "ωB97M-V_charge_on_them_e": -0.3, "B3LYP-D4_bonds_to_the_centre_Å": {"F": [2.128, 2.192], "OH": [2.015, 2.033]}, "ωB97M-V_chemical_potential_less_that_with_no_outer_waters_kJ_per_mol": -2.0}]}, {"species": "HF", "spin": "singlet", "most_positive_proton": {"on": "F", "ωB97M-V_charge_e": 0.511, "B3LYP-D4_bond_length_Å": 0.936}, "ωB97M-V_most_negative_donor's_charge_e": -0.51, "ωB97M-V_levels_eV": {"highest filled": -14.327, "lowest empty": 2.126}, "ωB97M-V_dipole_D": 2.17, "ωB97M-V_SMD_solvation_energy_kJ_per_mol": -17.9, "CCSD_T1_diagnostic": 0.01, "B3LYP-D4_zero_point_energy_kJ_per_mol": 23.4, "symmetry_number": 1, "searched": {"relaxations by the learned potential": 88, "constitutions ranked by DFT": 1, "forms that DFT began to relax": 1}, "its_clusters_with_outer_waters": [{"hydrogen_bonds_given_to_the_outer_waters": 1, "hydrogen_bonds_taken_from_them": 2, "ωB97M-V_charge_on_them_e": 0.17, "ωB97M-V_chemical_potential_less_that_with_no_outer_waters_kJ_per_mol": -12.1}, {"hydrogen_bonds_given_to_the_outer_waters": 1, "hydrogen_bonds_taken_from_them": 1, "ωB97M-V_charge_on_them_e": 0.16, "ωB97M-V_chemical_potential_less_that_with_no_outer_waters_kJ_per_mol": -9.1}, {"hydrogen_bonds_given_to_the_outer_waters": 1, "hydrogen_bonds_taken_from_them": 2, "ωB97M-V_charge_on_them_e": 0.17, "ωB97M-V_chemical_potential_less_that_with_no_outer_waters_kJ_per_mol": -8.6}]}, {"species": "[SbF₃(OH)]⁻", "spin": "singlet", "coordination_number": 4, "shape": "seesaw", "opposite_each_other": ["F and F"], "bonds_to_the_centre": [{"donor": "F", "B3LYP-D4_lengths_Å": [2.011, 2.103, 2.126], "ωB97M-V_bond_orders": [0.51, 0.41, 0.4]}, {"donor": "OH", "B3LYP-D4_lengths_Å": [2.015], "ωB97M-V_bond_orders": [0.7]}], "ωB97M-V_charges_e": {"Sb": 1.71, "F, on average": -0.72, "OH": -0.55}, "most_positive_proton": {"on": "O", "ωB97M-V_charge_e": 0.389, "B3LYP-D4_bond_length_Å": 0.972}, "ωB97M-V_levels_eV": {"highest filled": -9.734, "lowest empty": 1.096}, "ωB97M-V_dipole_D": 5.6, "ωB97M-V_SMD_solvation_energy_kJ_per_mol": -265.4, "CCSD_T1_diagnostic": 0.0165, "B3LYP-D4_zero_point_energy_kJ_per_mol": 45.5, "symmetry_number": 1, "searched": {"relaxations by the learned potential": 352, "constitutions ranked by DFT": 8, "forms that DFT began to relax": 9}, "B3LYP-D4_harmonic_wavenumbers_cm⁻¹": "117 137 206 218 233 316 345 386 474 543 872 3763", "B3LYP-D4_atoms_Å": "Sb 0.000 0.000 0.000; F -1.925 -0.147 0.889; F -0.974 -0.557 -1.669; F 1.517 0.563 -1.344; O -0.480 1.950 -0.159; H -1.310 2.108 0.321", "forms_compared_with_outer_waters": {"about": "Each is from its own search, and as DFT left it. Their free energies are by ωB97M-V and the learned potential's vibrations, and are unsure by about 10 kJ/mol. ", "forms": [{"form": "[SbF₃(OH)]⁻", "spin": "singlet", "shape": "seesaw", "donors": {"F": 3, "OH": 1}, "free_energy_kJ_per_mol": 0}, {"form": "[SbF₃(OH)(H₂O)]⁻", "spin": "singlet", "shape": "square pyramidal", "donors": {"F": 3, "OH": 1, "H₂O": 1}, "free_energy_kJ_per_mol": 6}]}, "its_clusters_with_outer_waters": [{"hydrogen_bonds_given_to_the_outer_waters": 1, "hydrogen_bonds_taken_from_them": 5, "ωB97M-V_charge_on_them_e": -0.26, "B3LYP-D4_bonds_to_the_centre_Å": {"F": [2.02, 2.11, 2.144], "OH": [2.005]}, "ωB97M-V_chemical_potential_less_that_with_no_outer_waters_kJ_per_mol": 6.7}], "the_first_cluster's_B3LYP-D4_atoms_Å": "Sb 0.000 0.000 0.000; F -1.819 -0.885 0.710; F -0.937 -0.134 -1.784; F 1.309 1.258 -1.075; O -0.834 1.760 0.477; H -1.663 1.700 1.016; O -1.564 2.162 4.175; H -2.226 2.085 3.446; H -1.959 2.777 4.810; O -0.935 5.575 1.900; H -0.422 4.767 2.145; H -1.090 6.037 2.738; O -4.230 0.099 0.352; H -3.375 -0.382 0.491; H -4.933 -0.544 0.527; O -3.253 4.529 0.740; H -2.469 4.948 1.166; H -2.901 4.177 -0.113; O -3.159 2.074 1.954; H -3.739 1.439 1.478; H -3.304 2.964 1.541; O -3.447 0.967 -2.200; H -3.867 0.687 -1.357; H -2.576 0.522 -2.170; O -2.069 3.306 -1.460; H -1.491 2.811 -0.835; H -2.661 2.597 -1.800; O 2.510 1.490 2.749; H 1.745 2.118 2.708; H 2.649 1.322 3.693; O 3.389 2.956 -1.046; H 3.811 2.878 -0.158; H 2.615 2.349 -1.016; O 0.361 3.181 2.469; H -0.256 2.873 3.177; H 0.018 2.711 1.667; O 4.585 2.682 1.443; H 3.860 2.269 1.978; H 4.747 3.540 1.862; O 5.125 2.006 -2.944; H 5.249 1.066 -2.744; H 4.499 2.328 -2.247"}], "run_times": ["a search by a learned potential (OrbMol-v2, with a cheap continuum), with single points by B3LYP-D4 in C-PCM water in PySCF, 4 runs (2 to 9 atoms): 18 to 67 s each on 8 vCPUs (AMD EPYC).", "relaxation of the likeliest forms by B3LYP-D4 in C-PCM water, in PySCF, 6 runs (2 to 10 atoms): 16 to 220 s each on 4 vCPUs (AMD EPYC).", "a search by a learned potential (OrbMol-v2, with a cheap continuum), with single points and forces by B3LYP-D4 in C-PCM water in PySCF, 2 runs (9 to 10 atoms): 58 to 87 s each on 8 vCPUs (AMD EPYC, Intel Xeon).", "vibrations by B3LYP-D4 in C-PCM water, in PySCF, 4 runs (2 to 7 atoms): 5 to 70 s each on 4 vCPUs (AMD EPYC, Intel Xeon).", "def2-TZVPD single points in PySCF, in four functionals in SMD water, and in ωB97M-V also in C-PCM and a vacuum, 5 runs (2 to 7 atoms): 9 to 103 s each on 4 vCPUs (AMD EPYC).", "a search for forms with more bound waters by a learned potential (OrbMol-v2, with a cheap continuum), with single points by B3LYP-D4 in C-PCM water in PySCF, 2 runs (9 to 10 atoms): 21 to 26 s each on 8 vCPUs (AMD EPYC, Intel Xeon).", "a search of outer waters by a learned potential (OrbMol-v2, with a cheap continuum), 7 runs (38 to 46 atoms): 374 to 795 s each on 32 vCPUs (AMD EPYC, Intel Xeon).", "relaxation with outer waters by B3LYP-D4 in C-PCM water, in PySCF, 7 runs (38 to 46 atoms): 313 to 518 s each on 16 vCPUs (AMD EPYC, Intel Xeon).", "def2-TZVPD single points in PySCF, in three functionals in SMD water, 4 runs (42 to 46 atoms): 504 to 1,193 s each on 16 vCPUs (AMD EPYC, Intel Xeon).", "vibrations with outer waters by B3LYP-D4 in C-PCM water, in PySCF, 5 runs (38 to 43 atoms): 856 to 1,689 s each on 32 vCPUs (AMD EPYC, Intel Xeon).", "def2-TZVPD single points in PySCF, in three functionals in SMD water, 3 runs (38 atoms): 551 to 857 s each on 8 vCPUs (AMD EPYC, Intel Xeon)."]}